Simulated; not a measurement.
{"material": "amorphous Ti₀.₉Ba₀.₁O₁.₉ on GaN", "family": "amorphous insulators on GaN and silicon carbide", "design": {"channel": "GaN", "host": "Ti", "guest": "Ba", "share": 0.1, "nitrogen": 0}, "what": "one cell of amorphous Ti₀.₉Ba₀.₁O₁.₉", "formula": "Ba4Ti32O68", "method": "Quenched from the melt with the learned potential PET-MAD, which also gave the vibrations, and relaxed with its cell in r²SCAN (our DFT code). The gap with vibrations is from one snapshot, so its difference from the gap at rest is noisy. A gap is at Γ. It passes over one filled level for every 20 anions, and up to as many empty ones that are spread over fewer than ten atoms. The number of empty levels that are passed over is 1 in r²SCAN, 0 in HSE06, and in dielectric-dependent PBE0 0 at rest and 2 in the snapshot. So those four gaps may not all end on the same level. With no empty level passed over in each, and the same filled ones, the gaps would be 3.13, 4.33, 5.25 and 4.86 eV. Our DFT code is version 0.2.0, and VASP is version 6.6.1, in our patched build r10. PET-MAD gives forces in two ways, as the gradient of its energy and by a quicker direct prediction, which needn't agree with it. This cell was quenched with the gradient, and the glasses in the method's own check against measurements with the direct forces. The optical permittivity is from r²SCAN in VASP.", "check_against_measurements": {"summary": "Barriers for holes were compared with 18 photoemission values from three groups, mostly of simple oxides on GaN. A change of insulator within one group's values was 0.63 eV off, against 1.03 eV for predicting no change, but among the metal oxides alone it was hardly better than predicting no change. Barriers for electrons failed the same check (1.6 eV off, no better than no change), and oxynitrides, the interface's own dipole and the other properties are unchecked.", "properties": {"barrier for holes": {"bar": "missed, with an error in a change of 0.63 eV, where 0.5 was allowed and predicting no change gives 1.03", "least_change_taken_as_resolved": "0.65 eV"}}, "failed": {"barrier for electrons": "an error in a change of 1.63 eV, against a bar of 0.50 and 1.60 for predicting no change"}}, "known_limit": "Against 12 measured cases on GaN and SiC, ten of this method's conduction edges were within about 0.8 eV, as often high as low. MgO's was about 3 eV too low, and that of an oxide of Al and Ti 1.5 eV too high. So a change in the barrier for electrons between insulators was no better than predicting none.", "caveats": ["By our own rule, a cell is partly crystallised if its cations' strongest Bragg peak is over half a perfect crystal's. Glassy ones have 0.15 to 0.4 of it, and some lie between.", "The hybrid's gaps of these glasses can miss those of real films by about 2 eV either way. Silica's is 9.9 eV against a measured 8.9 (Afanas'ev and Stesmans, 2000), and MgO's barriers on GaN are 2.3 eV for holes and 0.1 for electrons, against a measured 1.2 and 2.8 (Supardan and colleagues, 2019)."], "quench_ps": 14.4, "partly_crystallised": false, "density_g_cm3": 3.202, "optical_permittivity_zz": 3.763, "gap_ev": {"r2scan": 3.293, "hse06": 4.332, "dielectric_dependent_pbe0": 5.253, "dielectric_dependent_pbe0_with_vibrations": 5.054}, "cations": {"Ba": {"anions_around": 6.0, "median_bond_angstrom": 2.744}, "Ti": {"anions_around": 4.906, "median_bond_angstrom": 1.885}}, "largest_force_left_ev_angstrom": 0.066, "structure_from_learned_potential": {"lattice_angstrom": [[11.831, 0.0, 0.0], [0.0, 11.831, 0.0], [0.0, 0.0, 11.831]], "sites_fractional": [["O", 0.4941, 0.7918, 0.2723], ["Ti", 0.6888, 0.8542, 0.6155], ["Ti", 0.5417, 0.2528, 0.2402], ["O", 0.0012, 0.9759, 0.9039], ["Ti", 0.4957, 0.9489, 0.2654], ["O", 0.0732, 0.0495, 0.0844], ["O", 0.6288, 0.9594, 0.7219], ["Ti", 0.8633, 0.5183, 0.0128], ["O", 0.8646, 0.6539, 0.11], ["O", 0.0628, 0.6845, 0.7602], ["Ti", 0.845, 0.9358, 0.4589], ["O", 0.3684, 0.6935, 0.4405], ["O", 0.6984, 0.5215, 0.9967], ["O", 0.4746, 0.3749, 0.6056], ["Ti", 0.4198, 0.6549, 0.9377], ["Ti", 0.537, 0.054, 0.7889], ["O", 0.3642, 0.5877, 0.64], ["O", 0.2627, 0.9636, 0.9816], ["Ti", 0.167, 0.55, 0.0185], ["O", 0.8364, 0.1328, 0.9439], ["O", 0.6703, 0.1853, 0.1732], ["Ti", 0.3427, 0.091, 0.4023], ["O", 0.4669, 0.794, 0.9941], ["O", 0.6605, 0.2952, 0.9623], ["O", 0.6428, 0.5502, 0.646], ["O", 0.5139, 0.5195, 0.4253], ["O", 0.4086, 0.9441, 0.4128], ["O", 0.0276, 0.3104, 0.7326], ["O", 0.2777, 0.3045, 0.7305], ["O", 0.9057, 0.5629, 0.8779], ["Ti", 0.9215, 0.0354, 0.0304], ["Ti", 0.5852, 0.4235, 0.9727], ["Ti", 0.3891, 0.4518, 0.1509], ["O", 0.2723, 0.6335, 0.9291], ["O", 0.5947, 0.3292, 0.3602], ["O", 0.8791, 0.1497, 0.1489], ["O", 0.4002, 0.1307, 0.7025], ["Ti", 0.6683, 0.4808, 0.348], ["O", 0.4069, 0.946, 0.8081], ["Ti", 0.3034, 0.9937, 0.6992], ["O", 0.147, 0.6779, 0.1095], ["O", 0.4723, 0.1216, 0.3008], ["O", 0.1258, 0.4682, 0.8733], ["O", 0.5865, 0.2028, 0.7587], ["O", 0.5018, 0.6378, 0.8126], ["Ti", 0.2618, 0.2235, 0.589], ["Ba", 0.0037, 0.8764, 0.7015], ["O", 0.0206, 0.7809, 0.2646], ["Ti", 0.2472, 0.5786, 0.5448], ["Ti", 0.4204, 0.941, 0.9763], ["Ti", 0.9188, 0.4364, 0.3324], ["O", 0.5038, 0.4127, 0.8235], ["Ti", 0.0201, 0.5505, 0.7708], ["Ti", 0.004, 0.6505, 0.1786], ["O", 0.1762, 0.0147, 0.7715], ["Ti", 0.0232, 0.3812, 0.591], ["O", 0.8333, 0.0546, 0.3532], ["O", 0.8204, 0.9631, 0.6043], ["Ti", 0.0155, 0.7232, 0.42], ["Ti", 0.1393, 0.0459, 0.9366], ["O", 0.7627, 0.7357, 0.6704], ["O", 0.2564, 0.073, 0.551], ["O", 0.7625, 0.5238, 0.4573], ["O", 0.2983, 0.8607, 0.619], ["Ti", 0.4266, 0.3924, 0.4352], ["Ti", 0.4719, 0.6463, 0.3236], ["O", 0.4671, 0.5376, 0.0295], ["O", 0.256, 0.4396, 0.0807], ["Ba", 0.0334, 0.1657, 0.3234], ["O", 0.8248, 0.946, 0.1124], ["O", 0.5156, 0.352, 0.1108], ["Ti", 0.1487, 0.3201, 0.8231], ["Ti", 0.7656, 0.0568, 0.2156], ["O", 0.4177, 0.9628, 0.1385], ["Ba", 0.2027, 0.881, 0.1853], ["Ti", 0.5066, 0.5324, 0.6983], ["Ti", 0.7854, 0.2409, 0.0387], ["O", 0.9347, 0.3573, 0.4704], ["O", 0.9066, 0.4983, 0.659], ["O", 0.9894, 0.5804, 0.3212], ["O", 0.5357, 0.0391, 0.9446], ["Ti", 0.4052, 0.8199, 0.5178], ["O", 0.2924, 0.462, 0.4565], ["O", 0.2338, 0.0759, 0.3108], ["Ti", 0.4663, 0.2869, 0.7301], ["O", 0.1248, 0.4973, 0.6204], ["O", 0.7801, 0.4275, 0.2568], ["O", 0.9889, 0.8787, 0.4628], ["O", 0.1524, 0.2021, 0.9173], ["Ba", 0.6749, 0.7561, 0.116], ["O", 0.616, 0.6013, 0.2631], ["O", 0.0064, 0.3553, 0.2554], ["O", 0.3617, 0.239, 0.4715], ["O", 0.1489, 0.6888, 0.4827], ["O", 0.7255, 0.8458, 0.456], ["O", 0.1313, 0.2712, 0.5352], ["O", 0.8696, 0.3628, 0.022], ["Ti", 0.7984, 0.5935, 0.5952], ["O", 0.0213, 0.5179, 0.0731], ["O", 0.6418, 0.9597, 0.2335], ["O", 0.9089, 0.6752, 0.5174], ["O", 0.5396, 0.8064, 0.5776], ["O", 0.3977, 0.3534, 0.2802], ["O", 0.3731, 0.5832, 0.2301]]}, "structure_after_r2scan": {"lattice_angstrom": [[11.749, -0.008, -0.017], [-0.008, 11.836, 0.143], [-0.017, 0.143, 11.821]], "sites_fractional": [["O", 0.4956, 0.7932, 0.2785], ["Ti", 0.69, 0.8524, 0.6165], ["Ti", 0.5409, 0.2549, 0.2424], ["O", 0.9998, 0.9783, 0.905], ["Ti", 0.4976, 0.9504, 0.2694], ["O", 0.0734, 0.049, 0.0862], ["O", 0.6311, 0.9569, 0.7237], ["Ti", 0.8625, 0.5226, 0.0072], ["O", 0.8633, 0.6571, 0.1026], ["O", 0.0673, 0.6804, 0.7479], ["Ti", 0.8455, 0.9382, 0.4594], ["O", 0.3669, 0.6903, 0.4424], ["O", 0.6968, 0.5244, 0.9936], ["O", 0.4759, 0.3723, 0.6056], ["Ti", 0.4182, 0.6574, 0.9343], ["Ti", 0.54, 0.0509, 0.7909], ["O", 0.3612, 0.5834, 0.6402], ["O", 0.2622, 0.9598, 0.9855], ["Ti", 0.1664, 0.5533, 0.017], ["O", 0.8345, 0.1391, 0.9423], ["O", 0.6707, 0.1898, 0.1746], ["Ti", 0.3439, 0.0896, 0.4059], ["O", 0.4678, 0.7914, 0.9978], ["O", 0.6555, 0.2969, 0.9621], ["O", 0.6428, 0.5489, 0.6463], ["O", 0.5137, 0.5186, 0.4265], ["O", 0.4095, 0.9425, 0.4173], ["O", 0.0292, 0.3073, 0.736], ["O", 0.2805, 0.3007, 0.7325], ["O", 0.9057, 0.566, 0.8706], ["Ti", 0.9206, 0.0398, 0.0295], ["Ti", 0.5831, 0.4266, 0.9724], ["Ti", 0.3872, 0.4545, 0.1527], ["O", 0.2691, 0.6397, 0.9248], ["O", 0.593, 0.3286, 0.363], ["O", 0.8807, 0.1538, 0.1468], ["O", 0.4022, 0.1275, 0.7029], ["Ti", 0.6669, 0.4806, 0.3484], ["O", 0.4087, 0.9427, 0.8134], ["Ti", 0.3057, 0.9897, 0.7019], ["O", 0.1476, 0.6799, 0.1086], ["O", 0.4738, 0.1212, 0.3037], ["O", 0.1281, 0.4676, 0.8715], ["O", 0.5883, 0.2007, 0.7617], ["O", 0.5018, 0.6364, 0.8106], ["Ti", 0.2623, 0.2191, 0.5924], ["Ba", 0.0047, 0.8772, 0.7039], ["O", 0.0156, 0.783, 0.26], ["Ti", 0.2466, 0.5768, 0.5408], ["Ti", 0.4217, 0.9387, 0.9801], ["Ti", 0.9176, 0.4376, 0.3307], ["O", 0.5002, 0.4112, 0.8232], ["Ti", 0.0221, 0.5475, 0.7658], ["Ti", 0.0026, 0.6533, 0.1742], ["O", 0.1782, 0.0141, 0.7735], ["Ti", 0.0225, 0.3763, 0.5909], ["O", 0.8348, 0.06, 0.3534], ["O", 0.8208, 0.9636, 0.6042], ["Ti", 0.0124, 0.7233, 0.4156], ["Ti", 0.1396, 0.0449, 0.939], ["O", 0.7664, 0.7343, 0.6714], ["O", 0.2575, 0.0694, 0.5529], ["O", 0.7613, 0.5226, 0.4573], ["O", 0.2994, 0.8566, 0.6235], ["Ti", 0.4261, 0.3899, 0.4357], ["Ti", 0.4717, 0.6457, 0.3249], ["O", 0.4634, 0.5391, 0.0271], ["O", 0.2525, 0.4411, 0.0836], ["Ba", 0.0381, 0.1705, 0.3144], ["O", 0.8245, 0.9506, 0.1139], ["O", 0.5157, 0.3566, 0.1136], ["Ti", 0.1517, 0.3196, 0.8247], ["Ti", 0.7663, 0.0616, 0.2161], ["O", 0.4195, 0.9625, 0.1413], ["Ba", 0.2032, 0.8818, 0.1912], ["Ti", 0.5049, 0.5312, 0.6986], ["Ti", 0.7842, 0.2452, 0.0372], ["O", 0.935, 0.3562, 0.4685], ["O", 0.9063, 0.4942, 0.6562], ["O", 0.9877, 0.5824, 0.3179], ["O", 0.5409, 0.0338, 0.947], ["Ti", 0.404, 0.8154, 0.5206], ["O", 0.291, 0.46, 0.4551], ["O", 0.2355, 0.0745, 0.3126], ["Ti", 0.4669, 0.2848, 0.7319], ["O", 0.1247, 0.4919, 0.6166], ["O", 0.7779, 0.428, 0.256], ["O", 0.9886, 0.8789, 0.4607], ["O", 0.156, 0.2012, 0.9211], ["Ba", 0.6752, 0.7637, 0.1171], ["O", 0.6146, 0.6018, 0.2617], ["O", 0.0058, 0.3619, 0.2506], ["O", 0.362, 0.2368, 0.4735], ["O", 0.1478, 0.6877, 0.476], ["O", 0.7256, 0.8463, 0.4576], ["O", 0.1309, 0.2672, 0.5366], ["O", 0.8698, 0.3668, 0.0193], ["Ti", 0.7976, 0.5914, 0.5948], ["O", 0.02, 0.522, 0.0691], ["O", 0.6443, 0.9611, 0.2374], ["O", 0.9056, 0.6744, 0.5131], ["O", 0.54, 0.8018, 0.5801], ["O", 0.3951, 0.352, 0.2812], ["O", 0.3724, 0.5858, 0.229]]}, "run_times": ["r²SCAN and HSE06 on the channel's crystal in our DFT code (4 atoms): 11 s on 16 vCPUs (Intel Xeon).", "melt and quench of the insulator on the channel with PET-MAD, 10 runs (287 atoms): 811 to 1,988 s each on 16 vCPUs (AMD EPYC, Intel Xeon).", "r²SCAN relaxation of the stack in our DFT code, 10 runs (377 atoms): 428 to 2,160 s each on 16 vCPUs (AMD EPYC, Intel Xeon).", "melt, quench and vibrations of the glass with PET-MAD, on its energy's gradient, 6 runs (104 atoms): 2,004 to 4,101 s each on 4 vCPUs (AMD EPYC, Intel Xeon).", "r²SCAN relaxation of the glass in our DFT code, 6 runs (104 atoms): 92 to 647 s each on 16 vCPUs (AMD EPYC, Intel Xeon).", "levels of the glass in our DFT code, once with HSE06 and twice with dielectric-dependent PBE0, 6 runs (104 atoms): 461 to 753 s each on 16 vCPUs (AMD EPYC, Intel Xeon)."]}